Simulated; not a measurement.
{"formula": "CoZrF6", "space_group": "R-3m", "property": "surface energy and band edges", "of": {"face": "(1 1 -2 6)", "termination": "F (out of CoZrF4), with half a plane of F at 0.89 Å, CoZrF3 (out of CoZrF4) at 1.80 Å and 2 F at 2.70 Å beneath it as cut"}, "method": {"name": "r²SCAN+U (U = 2.3 eV on Co) on a slab", "program": "dft"}, "notes": ["The cut isn't flat, but goes round some atoms.", "The cut breaks 8.2 Co–F (2.03 Å) bonds per nm², for the two new faces together.", "In the slab, the orbitals that have a U started from the crystal's own filling. The free atoms were slightly shaken. The outer ions' other fillings weren't searched, and one may lie lower.", "The slab is bare and stoichiometric. A learned potential (PET-OMat) chose its cut and starting positions, from which r²SCAN+U relaxed it.", "The remaining notes are on the crystal's structure and ground state.", "In our tests on five chlorides and bromides, the gap in r²SCAN with a U was up to 1.5 eV too narrow. We have tested no fluoride, whose gap may be several eV too narrow.", "r²SCAN+U can choose the wrong magnetic order, or give one to a crystal that really has none.", "With a U, an order of the d orbitals can distort a crystal far more than it really does."], "caution": "Some of these results are doubtful; see the notes after them.", "values": {"surface_energy_J_per_m2": null, "ionisation_energy_eV": null, "electron_affinity_eV": null}, "structure": {"cell": {"a": 5.749, "c": 13.852}, "sites": [["Co", "3a", 0, 0, 0], ["Zr", "3b", 0, 0, 0.5], ["F", "18h", 0.165, 0.835, 0.5838]], "relaxed_in": "r²SCAN+U (U = 2.3 eV on Co)", "starting_structure": "a measured one from the Crystallography Open Database", "slab": {"atoms": 96, "thickness_A": 10.8, "surface_cell": {"a": 9.92, "b": 15.19, "gamma": 77.1}}}, "ground_state": {"method": "r²SCAN+U", "program": "dft", "energy_above_hull_meV_per_atom": 23, "magnetic_order": "antiferromagnetic"}, "notes_on_the_results": {"notes": ["The slab, or the cell that it's set against, may not have kept the crystal's state of spins and orbitals. More than 3.5 Å below the face, neighbouring atoms move 0.6 Å against each other as the slab relaxes, so it may no longer be a piece of this crystal. So its figures are unreliable, and none is given as a value.", "The remaining notes are on the crystal's structure and ground state.", "The crystal's relaxation began in space group Fm-3m with 8 atoms in the primitive cell, and didn't keep that symmetry."], "on_the_method": {"known_error": "None applies, since it gives no value."}}, "run_times": {"this_property": ["The learned potential PET-OMat, first guess at the structure, which DFT may not use (16 atoms): 13 s on 4 vCPUs (AMD EPYC).", "The learned potential PET-OMat, screening and relaxations of candidate slabs, 3 runs (at most 96 atoms): from 3.3 min (1 face) to 15 min (13 faces) on 16 vCPUs, summing to 22 min.", "r²SCAN+U relaxation in a fixed cell, 6 runs (spin-polarised): from 31 s (16 atoms, 84 k-points, 5 steps) to 67 min (96 atoms, 4 k-points, cell with vacuum, 29 steps) on 16 vCPUs (AMD EPYC), summing to 76 min.", "r²SCAN+U relaxation in a fixed cell (96 atoms, 4 k-points, spin-polarised, cell with vacuum, 10 steps): 8.8 min on 32 vCPUs (AMD EPYC).", "r²SCAN+U single point (16 atoms, 48 k-points, spin-polarised): 28 s on 4 vCPUs (AMD EPYC).", "r²SCAN+U single point, 7 runs (spin-polarised): from 14 s (16 atoms, 84 k-points) to 3.0 min (96 atoms, 6 k-points, cell with vacuum) on 16 vCPUs (AMD EPYC), summing to 9.1 min.", "r²SCAN+U single point with band energies (80 atoms, 8 k-points, bands at 22 k-points, spin-polarised, cell with vacuum): 4.7 min on 16 vCPUs (AMD EPYC).", "r²SCAN+U single point with band energies, 2 runs (16 atoms, bands at 1 k-point, spin-polarised): 17 s (24 k-points) and 17 s (30 k-points) on 4 vCPUs (AMD EPYC).", "HSE06 single point with band energies (16 atoms, 24 k-points, bands at 2 k-points, spin-polarised): 54 s on 16 vCPUs (AMD EPYC).", "HSE06 single point, unfinished (48 atoms, 6 k-points, spin-polarised, cell with vacuum): 13 h on 16 vCPUs (AMD EPYC).", "Together these used 235 vCPU-hours.", "These runs were for 3 cuts of its faces together."]}}